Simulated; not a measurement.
{"formula": "Co4Ni15Pt", "space_group": "P4/mmm", "property": "relaxed structure and formation energy", "method": {"name": "r²SCAN", "program": "dft", "known_error": "On magnetic metals in our tests, it missed measured formation enthalpies by 0.08 eV per atom and volumes by 2% on average. Its competing phases and elements may have used any of our builds. Put on one zero, their energies agreed within 0.13 meV per atom in nine of ten, but about one magnetic run in fifty ended in another state."}, "notes": ["A learned potential took the relaxation's first steps, and DFT finished it. No distortion of lower symmetry was looked for, except any that an order of spins or orbitals brings, so the crystal may be unstable against one.", "The values with spin–orbit coupling rest on a further run, with no atom moved and the spins started along c. All the others leave it out.", "The hull is built from a list of measured and predicted phases of these elements, in the same method. Most of those were relaxed by a learned potential and then loosely by DFT, which in a few left the potential's cell as it was.", "In our tests the cohesive energies of 22 transition metals missed by 0.4 eV per atom on average, and a compound carries its elements' errors in proportion.", "The states at the Fermi level are averaged over about 0.1 eV.", "A label such as Co1 counts that element's sites, in the structure's order.", "The formation energy is relative to ferromagnetic fcc Co (lower in r²SCAN than its usual form), ferromagnetic fcc Ni and fcc Pt.", "Our list of phases has no other structure of this formula, so none was compared.", "r²SCAN puts the magnetic metals Cr, Fe and Co too low in energy beside many of their compounds, so one that has been made can seem unstable, most of all where that element is among its competing phases. In our tests, the formation energies of CoSb, Co₂P, Zr₂Co, HfCo₂, FeGe, FeSi and Cr₃Si lay about 0.1 to 0.2 eV per atom above measured ones, but those of Pt's alloys with Cr or Fe (CrPt₃, FePt, FePt₃ and Fe₃Pt) lay about as far below.", "r²SCAN can give a metal moments that are too large, or that the real one lacks, and can choose the wrong order."], "values": {"formation_energy_eV_per_atom": -0.006, "energy_above_hull_meV_per_atom": 24, "cohesive_energy_eV_per_atom": 4.72, "band_gap_eV": 0.0, "states_at_fermi_level_per_eV_per_atom": 1.05, "unenhanced_sommerfeld_coefficient_mJ_per_K2_per_mol_of_atoms": 2.47, "density_g_per_cm3": 10.0, "volume_Å3_per_atom": 10.89, "magnetic_order": "ferromagnetic", "kind_of_order_is_decided_in_this_method": true, "net_moment_μB_per_formula_unit": 19.38, "formation_energy_with_spin_orbit_eV_per_atom": -0.005, "band_gap_with_spin_orbit_eV": 0.0, "states_at_fermi_level_with_spin_orbit_per_eV_per_atom": 1.05, "dimensions_of_bonding": 3, "is_polar": false, "nearest_neighbours_Å": {"Co–Ni": 2.44, "Ni–Ni": 2.44, "Ni–Pt": 2.52}, "neighbours": {"Co1 and Co2": "12 Ni at 2.44 to 2.52 Å [cuboctahedron]", "Ni1": "4 Pt at 2.52 Å and 8 Ni at 2.57 Å [cuboctahedron]", "Ni2 and Ni6": "4 Co at 2.45 to 2.46 Å and 8 Ni at 2.45 to 2.52 Å [cuboctahedron]", "Ni3 and Ni4": "8 Ni at 2.44 to 2.45 Å and 4 Co at 2.52 Å [cuboctahedron]", "Ni5": "2 Co at 2.44 Å, 8 Ni (2 at 2.44, 4 at 2.52 and 2 at 2.57 Å) and 2 Pt at 2.57 Å [cuboctahedron]", "Pt": "12 Ni (4 at 2.52 and 8 at 2.57 Å) [cuboctahedron]"}, "shortest_distances_of_other_pairs_Å": {"Co–Co": 3.36, "Co–Pt": 3.52, "Pt–Pt": 3.56}, "lowest_mixture_of_other_formulas": [{"formula": "CoNi8", "space_group": "I4/mmm", "share_of_atoms": 0.771, "formation_energy_eV_per_atom": -0.007, "structure_is_from": "Alexandria"}, {"formula": "Co2NiPt", "space_group": "Cmcm", "share_of_atoms": 0.2, "formation_energy_eV_per_atom": -0.117, "structure_is_from": "our own calculations"}, {"formula": "CoNi", "space_group": "Pmma", "share_of_atoms": 0.029, "formation_energy_eV_per_atom": -0.024, "structure_is_from": "our own calculations"}], "energy_above_that_mixture_meV_per_atom": 24}, "structure": {"cell": {"a": 3.562, "c": 17.169}, "sites": [["Co", "2g", 0, 0, 0.205], ["Co", "2g", 0, 0, 0.4021], ["Ni", "1c", 0.5, 0.5, 0], ["Ni", "2e", 0, 0.5, 0.5], ["Ni", "2h", 0.5, 0.5, 0.2052], ["Ni", "2h", 0.5, 0.5, 0.4018], ["Ni", "4i", 0, 0.5, 0.1079], ["Ni", "4i", 0, 0.5, 0.3036], ["Pt", "1a", 0, 0, 0]], "relaxed_in": "r²SCAN", "before_relaxation": {"source": "a calculated one from the Alexandria database", "space_group": "P4/mmm", "cell": {"a": 3.561, "c": 17.616}, "sites": [["Co", "2g", 0, 0, 0.2042], ["Co", "2g", 0, 0, 0.4018], ["Ni", "1c", 0.5, 0.5, 0], ["Ni", "2e", 0, 0.5, 0.5], ["Ni", "2h", 0.5, 0.5, 0.2051], ["Ni", "2h", 0.5, 0.5, 0.4016], ["Ni", "4i", 0, 0.5, 0.1074], ["Ni", "4i", 0, 0.5, 0.3035], ["Pt", "1a", 0, 0, 0]]}}, "run_times": {"relaxation_and_ground_state": ["The learned potential PET-OMat, first guess at the structure, which DFT may not use (20 atoms): 8 s on 4 vCPUs (AMD EPYC).", "r²SCAN single point, 2 runs (20 atoms): 71 s (50 k-points, spin-polarised) and 82 s (256 k-points, light settings) on 4 vCPUs (Intel Xeon).", "r²SCAN single point, 35 runs (spin-polarised): from 17 s (20 atoms, 256 k-points, light settings) to 9.8 min (40 atoms, 128 k-points, light settings) on 16 vCPUs, summing to 42 min.", "r²SCAN relaxation, 4 runs (spin-polarised): from 60 s (20 atoms, 256 k-points, 6 steps) to 1.8 min (20 atoms, 256 k-points, 5 steps) on 16 vCPUs, summing to 5.0 min.", "r²SCAN single point, with its SCF unconverged, 6 runs (40 atoms, 128 k-points, spin-polarised, light settings): 16 to 28 min each on 16 vCPUs (Intel Xeon), summing to 2.0 h.", "r²SCAN single point, 11 runs (40 atoms, 128 k-points, spin-polarised, light settings): 5.3 min to 1.9 h each on 32 vCPUs, summing to 11 h.", "r²SCAN single point, 9 runs (40 atoms, 128 k-points, spin-polarised, light settings): 4.8 to 20 min each on 16 vCPUs (Intel Xeon), summing to 2.0 h.", "r²SCAN single point with band energies (20 atoms, 968 k-points, bands at 123 k-points, spin-polarised): 2.9 min on 16 vCPUs (Intel Xeon).", "r²SCAN single point with density of states (20 atoms, 98 k-points, 784-point k-mesh for the density of states, spin-polarised): 50 s on 16 vCPUs (Intel Xeon).", "r²SCAN+SOC single point with density of states (20 atoms, 98 k-points, 784-point k-mesh for the density of states): 2.8 min on 16 vCPUs (Intel Xeon).", "Together these used 433 vCPU-hours."]}}